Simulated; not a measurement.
{"formula": "FrPN2", "space_group": "C2/c", "property": "electric field gradients and quadrupole couplings", "method": {"name": "r²SCAN", "program": "dft", "known_error": "In our tests on 74 crystals, 83 quadrupole couplings of various elements lay typically 10% from the measured ones, and within 25% four times in five, though small ones can be far off."}, "notes": ["The gradients are for atoms at rest. Vzz is the tensor's principal value of largest size. A coupling is the size of eQVzz/h, for the isotope's tabulated quadrupole moment Q (Stone, IAEA, INDC(NDS)-0833, 2021).", "We haven't compared a gradient at Fr with measurement, so the known error doesn't cover it.", "The values leave out spin–orbit coupling.", "The remaining notes are on the crystal's structure and ground state.", "Nearly all the compounds of Fr from which the hull is built are copies of like elements' compounds, so a missing competing phase is likelier than usual.", "The gap in r²SCAN is typically 20 to 30% too narrow, by our tests."], "structure": {"cell": {"a": 6.76, "b": 11.426, "c": 4.549, "beta": 108.72}, "sites": [["Fr", "4e", 0, 0.1557, 0.25], ["P", "4e", 0, 0.5009, 0.25], ["N", "8f", 0.1357, 0.4255, 0.0661]], "relaxed_in": "r²SCAN", "starting_structure": "a guess, made by putting other elements into another crystal's structure, with its cell estimated from like compounds, by learned potentials and a fit to DFT's volumes"}, "values": {"sites": {"Fr": {"Vzz_1e21_V_per_m2": 11.5, "asymmetry": 0.33}, "P": {"Vzz_1e21_V_per_m2": -1.31, "asymmetry": 0.27}, "N": {"Vzz_1e21_V_per_m2": 4.7, "asymmetry": 0.42, "Vzz_axis": "along c", "isotope": "14N", "quadrupole_coupling_size_MHz": 2.32, "highest_NQR_line_MHz": 1.99}}}, "ground_state": {"method": "r²SCAN", "program": "dft", "energy_above_hull_meV_per_atom": 0, "magnetic_order": "none"}, "notes_on_the_results": {"notes": ["By Löwdin's projections, N's p orbital along the axis of Vzz holds 1.29 electrons, and the two across it 1.60 each on average. These counts move charge from anions to cations, so they compare only between sites with like neighbours, and to about 0.03 electron. In our tests such counts followed large changes of a gradient, but not always those of about 10%."]}, "run_times": {"this_property": ["r²SCAN single point with electric field gradients (8 atoms, 216 k-points): 26 s on 4 vCPUs (Intel Xeon).", "r²SCAN single point (8 atoms, 216 k-points): 36 s on 4 vCPUs (Intel Xeon).", "Together these used 4.1 vCPU-minutes."]}}